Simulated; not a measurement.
{"formula": "SrSnO3", "space_group": "P4/mbm", "property": "orbital make-up of the electronic states", "method": {"name": "r²SCAN, with Löwdin's projections of the states", "program": "our DFT code", "known_error": "In our tests on 61 crystals, our DFT code and VASP agreed within 0.05 eV on a centre and 1 point on a share nine times in ten, but another choice of orbitals often changes a share by 10 to 60% of itself, and typically moves a centre by 0.1 eV, or by 0.3 for an early metal's d and 0.7 for a metal's p."}, "notes": ["Our DFT code projects the states on free atoms' orbitals, made orthogonal by Löwdin's method, and our own script averages over energy, so counts and shares are approximate.", "A shell's centre is the mean energy of the middle 80% of its filled states, over all its element's atoms, and its marks are the means around their 10% and 90% points. Its count includes its share of the bonds, so a formally empty shell has one too.", "What a shell has below the lowest energy that is counted, as in the 2s bands of N, O and F, is left out, so its count can be short.", "Energies are from the valence-band top, and states are counted down to −12 eV, or −17 for Sn 5s. A shell may have gaps between its marks, so its centre is a mean and needn't be a level. Weight in a distant band can pull a mark far out, and the centre too.", "The shares of the highest filled and the lowest empty state are means over any states that are degenerate with them. Those within 0.3 eV can differ, since a flatter band nearby can outweigh that state.", "The rest of the states lies in shells that aren't named, such as most elements' outer s, or in no orbital, as between the atoms. Most metals' empty p shells aren't projected on, so their neighbours' counts and shares take in part of that weight.", "The empty d shell of Sr is projected on for the shares, and not for the counts.", "The d shell of Sr is wide enough to take in part of the neighbours' states, so its weight in the filled states can be too high.", "These states are calculated without spin–orbit coupling, which would split Sn 5p.", "The remaining notes are on the crystal's structure and ground state.", "The gap of an oxide of Zn, Cd, In or tetravalent Sn in r²SCAN is often half the real one."], "values": {"filled_shells": {"Sn 5s": {"electrons_per_atom": 0.6, "centre_eV": -6.66, "lower_mark_eV": -9.7, "upper_mark_eV": -4.2}, "Sn 5p": {"electrons_per_atom": 0.9, "centre_eV": -3.77, "lower_mark_eV": -5.8, "upper_mark_eV": -1.9}, "O 2p": {"electrons_per_atom": 5.2, "centre_eV": -1.79, "lower_mark_eV": -4.8, "upper_mark_eV": -0.5}}, "shares_within_0.3_eV_of_the_valence_band_top_percent": {"O 2p": 97, "Sr 4d": 2, "the rest": 1}, "shares_within_0.3_eV_of_the_conduction_band_bottom_percent": {"Sn 5s": 50, "O 2p": 16, "Sr 4d": 1, "Sn 5p": 1, "the rest": 33}, "shares_of_the_highest_filled_state_percent": {"O 2p": 99, "the rest": 1}, "shares_of_the_lowest_empty_state_percent": {"Sn 5s": 50, "O 2p": 13, "Sr 4d": 1, "the rest": 35}}, "structure": {"cell": {"a": 5.68, "c": 4.116}, "sites": [["Sr", "2c", 0, 0.5, 0.5], ["Sn", "2a", 0, 0, 0], ["O", "2b", 0, 0, 0.5], ["O", "4g", 0.2006, 0.7006, 0]], "relaxed_in": "r²SCAN", "starting_structure": "a calculated one from the Alexandria database"}, "ground_state": {"method": "r²SCAN", "program": "our DFT code", "energy_above_hull_meV_per_atom": 13, "magnetic_order": "none"}, "notes_on_the_results": {"notes": ["The remaining notes are on the crystal's structure and ground state.", "The crystal lies 13 meV per atom above another structure of this formula, a measured one (COD 9014162) in space group Pnma."]}, "run_times": {"this_property": ["Our DFT code, r²SCAN single point with density of states, 2 runs (10 atoms, 150 k-points, 1,400-point k-mesh for the density of states): 8 to 9 s each on 16 vCPUs (AMD EPYC).", "Of these, the runs added for the analysis of the shells (methods run: r²SCAN) used 2.1 vCPU-minutes.", "Of these, the runs added for the analysis of the band edges (methods run: r²SCAN) used 2.4 vCPU-minutes.", "A calculation may also rest on runs that weren't added for it."]}}